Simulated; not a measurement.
{"formula": "Bi2TeS2", "space_group": "R3m", "property": "point defect", "of": {"defect": "N on Te's site"}, "method": {"name": "HSE06 supercell at one k-point, with the atoms held where r²SCAN+rVV10 left them after a search in PBEsol, and corrected for its size", "program": "VASP 6.6.1, with our DFT code for the band gap and the permittivities, our DFT code for the step to the valence-band top, and pydefect 0.10.1 for the correction", "known_error": "Only two deep acceptors' levels were checked, which were 0.06 and 0.13 eV deeper than measured. Any check of this hybrid's levels against measurement, here or in the notes, used r²SCAN's step from the supercell's highest filled level to the valence-band top. None was repeated with the hybrid's own step, which is used here. That step is calculated in our DFT code, and is taken to be the same in VASP."}, "notes": ["Charges from +3 to −1 were calculated, in a supercell of 50 atoms whose images lie 10.9 Å apart. There, at one mean-value k-point, away from Γ, VASP relaxed 15 defect structures with PBEsol, and then, with r²SCAN+rVV10, the best at each charge that the defect held. A relaxation stops, often at its first step in the second functional, once it is predicted to gain under 4 meV more in the first or 8 meV in the second, and that gain is counted. One that runs out of steps may have up to 50 meV left. The size correction (after Kumagai and Oba) uses a static permittivity of 14 to 89 by axis.", "Only the nearest neighbours are listed, so longer bonds may be left out.", "The remaining notes are on the crystal's structure and ground state.", "The ground state's two gaps alone don't show whether spin–orbit coupling has inverted the bands.", "Without spin–orbit coupling, the gap in r²SCAN+rVV10 of a compound of Pb, Bi or Po can be far wider than the real one, as it is in PbTe and Bi₂Te₃.", "With spin–orbit coupling a gap in r²SCAN+rVV10 is usually too narrow, unless the bands are inverted, so it needn't be nearer the real one than the gap without."], "structure": {"cell": {"a": 4.135, "c": 29.173}, "sites": [["Bi", "3a", 0, 0, 0], ["Bi", "3a", 0, 0, 0.2097], ["Te", "3a", 0, 0, 0.3957], ["S", "3a", 0, 0, 0.6035], ["S", "3a", 0, 0, 0.829]], "relaxed_in": "r²SCAN+rVV10", "starting_structure": "a calculated one, made by putting other elements into a structure from the Materials Project or the Crystallography Open Database and relaxing it with the learned potential PET-OMat"}, "values": {"host_band_gap_eV": 1.16, "stable_charges": [1, -1], "transition_levels": [{"charges": "+1/-1", "above_valence_band_eV": null, "below_conduction_band_eV": null}]}, "ground_state": {"method": "r²SCAN+rVV10", "program": "our DFT code", "energy_above_hull_meV_per_atom": 21, "magnetic_order": "none"}, "notes_on_the_results": {"notes": ["VASP then ran HSE06 on four of the defect's structures and on the perfect cell, with the atoms held. Those are the states that were stable in r²SCAN or might become so, and the hybrid hasn't tested any other charge. The valence-band top is the perfect cell's highest level, moved by HSE06's own step from its k-point to the true top, and the gap of 1.2 eV is HSE06's by our DFT code. These values leave out spin–orbit coupling, which narrows the ground state's gap by 0.73 eV. The step from the perfect cell's highest filled level to the valence-band top is 0.23 eV, by two HSE06 runs in our DFT code on r²SCAN+rVV10's structures: the perfect supercell at its one k-point, and the crystal's own cell on a k-mesh. Having only one k-point shifts that level, usually downwards through the exact exchange, and counting the step from it cancels that error.", "As the Fermi level rises through the gap, the defect's charge goes from +1 to −1.", "At a charge of −1, it has 3 Bi at 2.22 Å, where Te had 3 Bi at 3.00 Å, and lies 1.1 Å off the site. At a charge of +1, it has 3 Bi at 2.22 Å, where Te had 3 Bi at 3.00 Å, and lies 1.1 Å off the site, and 2 S atoms have moved 1.2 Å towards the defect's site, and two S have formed a bond of 2.08 Å.", "With two or more holes, this defect may have a lower structure than the search found, since the atoms around it can then bond or move in more ways than were tried. So the values that this is likeliest to change aren't given, and the others are for the structures that were found."]}, "run_times": {"this_property": ["Our DFT code, r²SCAN single point, 2 runs (5 atoms): 4 s (100 k-points) and 9 s (338 k-points) on 4 vCPUs.", "Our DFT code, r²SCAN single point with band energies, 3 runs (5 atoms): from 5 s (200 k-points, bands at 7 k-points) to 20 s (200 k-points, bands at 104 k-points) on 4 vCPUs (Intel Xeon), summing to 31 s.", "Our DFT code, HSE06 single point with band energies (5 atoms, 121 k-points, bands at 4 k-points): 70 s on 16 vCPUs (Intel Xeon).", "Our DFT code, r²SCAN DFPT Γ-point phonons, permittivity and Born charges with their ground state (5 atoms, 200 k-points, 675-point k-mesh for the density and further k-points of its own for the field's response): 1.7 min on 4 vCPUs (AMD EPYC).", "pydefect, finite-size charge corrections, 23 runs: 1 to 4 s each on 4 vCPUs (AMD EPYC), summing to 57 s.", "Our DFT code, HSE06 single point of the perfect supercell for the step to the valence-band top (50 atoms, 1 k-point): 35 s on 16 vCPUs (Intel Xeon).", "Our DFT code, HSE06 single point with band edges for the step to the valence-band top (5 atoms, 147 k-points): 40 s on 16 vCPUs (Intel Xeon).", "Its runs, timed or not, include those on the perfect crystal, and the semilocal search for the defect's structures."]}}